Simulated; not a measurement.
{"formula": "Ag2MgP2S6", "space_group": "C2/c", "property": "band gap", "method": {"name": "HSE06, without phonons or spin–orbit coupling, but for the values that name the coupling", "program": "dft", "known_error": "In our tests on 80 compounds of Cu or Ag, HSE06 missed the measured gap by 0.35 eV on average, and was usually too narrow."}, "notes": ["HSE06's band edges were sought on its k-mesh, at points where the ground state's bands lie at or near their edges, and where its own levels pointed to a narrower gap. So a place that symmetry doesn't fix is usually taken from those bands, and is only rough.", "Coordinates of k are in the reciprocal axes of the conventional cell."], "values": {"band_gap_eV": 3.56, "gap_type": "indirect", "valence_top_at": "near k = (0.62, 0, −0.41)", "conduction_bottom_at": "Γ", "least_direct_gap_eV": 3.71, "least_direct_gap_at": "Γ", "band_gap_with_spin_orbit_eV": 3.55}, "structure": {"cell": {"a": 6.327, "b": 10.947, "c": 13.342, "beta": 98.81}, "sites": [["Ag", "8f", 0.0412, 0.0821, 0.3651], ["Mg", "4e", 0, 0.4176, 0.25], ["P", "8f", 0.0302, 0.2507, 0.835], ["S", "8f", 0.0648, 0.4168, 0.6198], ["S", "8f", 0.1483, 0.1125, 0.618], ["S", "8f", 0.1508, 0.2768, 0.1226]], "relaxed_in": "r²SCAN+rVV10", "starting_structure": "a calculated one from the Alexandria database"}, "ground_state": {"method": "r²SCAN+rVV10", "program": "dft", "energy_above_hull_meV_per_atom": 0, "band_gap_eV": 2.9, "magnetic_order": "none"}, "notes_on_the_results": {"notes": ["The gap with spin–orbit coupling is HSE06's, less the 0.01 eV that the coupling takes from the gap in r²SCAN on this structure."]}, "run_times": {"this_property": ["HSE06 single point with band energies (22 atoms, 30 k-points, bands at 8 k-points): 55 s on 32 vCPUs (AMD EPYC).", "r²SCAN single point (22 atoms, 32 k-points): 13 s on 4 vCPUs (AMD EPYC).", "r²SCAN single point (22 atoms, 108 k-points): 11 s on 16 vCPUs (AMD EPYC).", "r²SCAN single point with band energies, 2 runs (22 atoms, 32 k-points): 10 s (bands at 31 k-points) and 16 s (bands at 82 k-points) on 16 vCPUs (AMD EPYC).", "r²SCAN+SOC single point with band energies (22 atoms, 32 k-points, with a search for the band edges over many further k-points): 27 s on 16 vCPUs (AMD EPYC).", "Together these used 47 vCPU-minutes.", "Of these, the runs added for a study of the band edges with spin–orbit coupling (methods run: r²SCAN, r²SCAN+SOC) used 18 vCPU-minutes.", "A calculation may also rest on runs that weren't added for it."]}}